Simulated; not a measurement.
{"formula": "KTaO3", "space_group": "Pm-3m", "property": "electronic permittivity and Born charges", "method": {"name": "HSE06 perturbation theory, with the ions held, on the structure from r²SCAN", "program": "dft", "known_error": "In our tests of HSE06 on 19 crystals without moments, the electronic permittivity was typically 2% from the measured one, and at worst 35% too low."}, "notes": ["The indices and the reflectance, at normal incidence, hold well below the gap and above the vibrations, and the polarisability is by Clausius and Mossotti's relation.", "Tensors have x along a and y in the plane of a and b, and a Born tensor is that of the atom at its site's listed position, with a row for each direction of the field.", "The structure's stability wasn't tested in HSE06.", "The values leave out spin–orbit coupling.", "The remaining notes are on the crystal's structure and ground state.", "The gap in r²SCAN is typically 20 to 30% too narrow, by our tests.", "With spin–orbit coupling a gap in r²SCAN is usually too narrow, so it needn't be nearer the real one than the gap without."], "caution": "The crystal's structure or ground state is in some doubt; see the notes after the results.", "values": {"electronic_permittivity": 4.53, "refractive_index": 2.13, "principal_refractive_indices": [2.128, 2.128, 2.128], "birefringence": 0.0, "reflectance_below_the_gap": 0.13, "electronic_polarisability_Å3_per_formula_unit": 8.2, "electronic_permittivity_tensor": [[4.53, 0, 0], [0, 4.53, 0], [0, 0, 4.53]], "born_charges_e": [{"site": "K", "mean": 1.15}, {"site": "Ta", "mean": 8.39}, {"site": "O", "mean": -3.18, "tensor": [[-6.27, 0, 0], [0, -1.64, 0], [0, 0, -1.64]]}]}, "measured": ["The measured refractive index is 2.152, for light of 1,539 nm, on a single crystal (quoted by Wang et al., Light: Science & Applications, 2025).", "An index that is measured with visible or near-infrared light lies above its long-wavelength limit, and the more so the nearer the light is to the gap.", "Measured: electronic permittivity 4.592.", "Measured: refractive index 2.2 (at 632.8 nm).", "Measured: refractive index 2.24 (cubic perovskite, single crystal, paraelectric phase).", "Measured: refractive index 2.152 (single crystal, refractive index at 1539 nm)."], "structure": {"cell": {"a": 3.99}, "sites": [["K", "1a", 0, 0, 0], ["Ta", "1b", 0.5, 0.5, 0.5], ["O", "3c", 0, 0.5, 0.5]], "relaxed_in": "r²SCAN", "starting_structure": "a measured one from the Crystallography Open Database"}, "ground_state": {"method": "r²SCAN", "program": "dft", "energy_above_hull_meV_per_atom": 0, "magnetic_order": "none"}, "notes_on_the_results": {"notes": ["The remaining notes are on the crystal's structure and ground state.", "Learned potentials relaxed some other structures of this formula and put them higher, and DFT didn't calculate them, so one may still be lower."]}, "run_times": {"this_property": ["HSE06 single point (5 atoms, 54 k-points): 6 s on 16 vCPUs (AMD EPYC).", "HSE06 DFPT permittivity and Born charges with their ground state (5 atoms, 54 k-points, 96-point k-mesh for the field's response in a reduced basis, 896-point k-mesh for the sum of the electric susceptibility, 3×3×3 k-mesh for the exact exchange in that response): 98 s on 16 vCPUs (AMD EPYC).", "Together these used 28 vCPU-minutes."]}}